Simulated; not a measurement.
{"formula": "RhPdBi2", "space_group": "P-3m1", "property": "electric field gradients and quadrupole couplings", "method": {"name": "r²SCAN", "program": "our DFT code", "known_error": "In our tests on 74 crystals, 83 quadrupole couplings of various elements lay typically 10% from the measured ones, and within 25% four times in five, though small ones can be far off."}, "notes": ["The gradients are for atoms at rest. Vzz is the tensor's principal value of largest size. A coupling is the size of eQVzz/h, for the isotope's tabulated quadrupole moment Q (Stone, IAEA, INDC(NDS)-0833, 2021, and for Bi arXiv:2503.19488). The gradients are calculated with harder PAW data than usual, which can change the gradients at elements other than Bi by about a tenth.", "Spin–orbit coupling is left out, which can move the gradients at and beside Bi. In our tests it moved some heavy elements' by next to nothing, and Bi's in Bi₂Se₃ by over half.", "The gradient at Pd is what is left of large parts that cancel. In our repeats of gradients over 0.3 × 10²¹ V/m² that passed our other checks, our DFT code's and VASP's sizes differed by over a quarter at 3 of 36 sites of Pd and 12 of 55 of Pt."], "caution": "Some of these results are doubtful; see the notes after them.", "values": {"sites": {"Rh": {"Vzz_1e21_V_per_m2": -2.04, "asymmetry": 0.0}, "Pd": {"Vzz_1e21_V_per_m2": -5.8, "asymmetry": 0.0, "isotope": "105Pd", "quadrupole_coupling_size_MHz": 92.5, "highest_NQR_line_MHz": 27.8}, "Bi": {"Vzz_1e21_V_per_m2": 16.5, "asymmetry": 0.0, "Vzz_axis": "along c", "isotope": "209Bi", "quadrupole_coupling_size_MHz": 169, "highest_NQR_line_MHz": 28.1}}}, "structure": {"cell": {"a": 4.222, "c": 5.662}, "sites": [["Rh", "1a", 0, 0, 0], ["Pd", "1b", 0, 0, 0.5], ["Bi", "2d", "1/3", "2/3", 0.2381]], "relaxed_in": "r²SCAN", "starting_structure": "a calculated one from the Open Quantum Materials Database"}, "ground_state": {"method": "r²SCAN", "program": "our DFT code", "energy_above_hull_meV_per_atom": 12, "magnetic_order": "none"}, "notes_on_the_results": {"notes": ["By Löwdin's projections, Bi's p orbital along the axis of Vzz holds 1.00 electrons, and the two across it 1.06 each on average. These counts move charge from anions to cations, so they compare only between sites with like neighbours, and to about 0.03 electron. In our tests an imbalance of under 0.2 electron followed the gradient poorly.", "At Rh and Pd, a coarser mesh of k-points may change the gradient by up to a quarter, or by 0.04 × 10²¹ V/m² where it is small."]}, "run_times": {"this_property": ["Our DFT code, r²SCAN single point with electric field gradients, 2 runs (4 atoms, 800 eV cutoff): 20 s (5,445 k-points) and 35 s (13,122 k-points) on 16 vCPUs (AMD EPYC).", "Our DFT code, r²SCAN single point (4 atoms, 2,916 k-points): 28 s on 4 vCPUs (AMD EPYC).", "Together these used 17 vCPU-minutes."]}}